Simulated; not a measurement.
{"formula": "BaCu2Sb2Se6", "space_group": "P-1", "property": "Mössbauer parameters", "of": {"nucleus": "121Sb"}, "method": {"name": "r²SCAN+rVV10", "program": "dft", "known_error": "In our tests its isomer shifts missed 16 measured ones by 0.5 mm/s on average, and its quadrupole couplings missed 83 measured ones of various elements, three of them Sb's, by 10% in the median."}, "notes": ["The parameters are for atoms at rest. Velocities are for the γ ray of 37.13 keV. The coupling is eQVzz, for the ground level's tabulated quadrupole moment Q of −543 mb (Stone, IAEA, INDC(NDS)-0833, 2021).", "The isomer shift is against InSb, from the density at the nucleus by a straight line that is fitted to the measured shifts of 16 sites. In our tests that line put InSb itself at +0.47 mm/s, and not at zero. How well it ranks similar crystals hasn't been tested.", "Spin–orbit coupling is left out, which can move the gradients at and beside Sb. In our tests it moved some heavy elements' by next to nothing, and Bi's in Bi₂Se₃ by over half.", "Where the asymmetry is near 1, the signs and Vzz's axis say little.", "The remaining notes are on the crystal's structure and ground state.", "r²SCAN+rVV10 puts Cu's and Ag's filled d levels too high, so such a compound's gap is typically 0.6 to 1.1 eV too narrow, and can close."], "values": {"sites": {"Sb": {"isomer_shift_mm_per_s": -5.39, "quadrupole_coupling_mm_per_s": 5.82, "Vzz_1e21_V_per_m2": -13.3, "asymmetry": 0.87, "Vzz_axis": "at 52° to its shortest bond (to Se)"}}}, "structure": {"cell": {"a": 6.063, "b": 7.335, "c": 8.585, "alpha": 77.52, "beta": 72.88, "gamma": 65.78}, "sites": [["Ba", "1a", 0, 0, 0], ["Cu", "2i", 0.4327, 0.1988, 0.6727], ["Sb", "2i", 0.1229, 0.2144, 0.4545], ["Se", "2i", -0.0046, 0.3812, 0.7242], ["Se", "2i", 0.2823, 0.8043, 0.5903], ["Se", "2i", 0.4087, 0.0748, 0.1321]], "relaxed_in": "r²SCAN+rVV10", "starting_structure": "a calculated one from the Alexandria database"}, "ground_state": {"method": "r²SCAN+rVV10", "program": "dft", "energy_above_hull_meV_per_atom": 150, "magnetic_order": "none"}, "notes_on_the_results": {"notes": ["By Löwdin's projections, Sb's valence shell holds 1.84 s and 2.55 p electrons, of which the p orbital along the axis of Vzz holds 0.92 electrons, and the two across it 0.81 each on average. These counts move charge from anions to cations, so they compare only between sites with like neighbours, and to about 0.03 electron. In our tests an imbalance of under 0.2 electron followed the gradient poorly. In a few test crystals an s electron was worth about −19 mm/s of shift, and a p electron +1."]}, "run_times": {"this_property": ["r²SCAN+rVV10 single point with electric field gradients (11 atoms, 120 k-points): 21 s on 16 vCPUs (AMD EPYC).", "r²SCAN+rVV10 single point (11 atoms, 120 k-points): 24 s on 16 vCPUs (AMD EPYC).", "Together these used 12 vCPU-minutes."]}}